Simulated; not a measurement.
{"formula": "FeS2O6", "space_group": "P-1", "property": "orbital make-up of the electronic states", "method": {"name": "r²SCAN+U (U = 2.5 eV on Fe), with Löwdin's projections of the states", "program": "our DFT code", "known_error": "In our tests on eleven compounds of Cr to Ni, VASP's U, which acts on other orbitals than our DFT code's, gave the d states 1 to 9 points more of the valence edge, in one made the lowest empty state another band's, and moved the d states' centre up by up to 0.4 eV and the anion's p down by up to 0.6 in the five where those were compared, while another choice of orbitals often changes a share by 10 to 60% of itself."}, "notes": ["Our DFT code projects the states on free atoms' orbitals, made orthogonal by Löwdin's method, and our own script averages over energy, so counts and shares are approximate.", "A shell's centre is the mean energy of the middle 80% of its filled states, over all its element's atoms, and its marks are the means around their 10% and 90% points. Its count includes its share of the bonds, so a formally empty shell has one too.", "What a shell has below the lowest energy that is counted, as in the 2s bands of N, O and F, is left out, so its count can be short.", "Energies are from the valence-band top, and states are counted down to −12 eV. A shell may have gaps between its marks, so its centre is a mean and needn't be a level. Weight in a distant band can pull a mark far out, and the centre too.", "The U lowers the filled states of the shell that it acts on and raises the empty ones, so these figures depend on its size.", "The shares of the highest filled and the lowest empty state are means over any states that are degenerate with them. Those within 0.3 eV can differ, since a flatter band nearby can outweigh that state.", "The rest of the states lies in shells that aren't named, such as most elements' outer s, or in no orbital, as between the atoms. Most metals' empty p shells aren't projected on, so their neighbours' counts and shares take in part of that weight.", "The remaining notes are on the crystal's structure and ground state.", "In our tests on oxides, the gap in r²SCAN with a U missed measured ones by 0.5 eV on average, and was about as often too wide as too narrow.", "r²SCAN+U can choose the wrong magnetic order, or give one to a crystal that really has none."], "caution": "The crystal's structure or ground state is in some doubt; see the notes after the results.", "structure": {"cell": {"a": 6.4, "b": 6.517, "c": 6.79, "alpha": 94.1, "beta": 113.14, "gamma": 90.17}, "sites": [["Fe", "2i", 0.1126, 0.3531, 0.2089], ["S", "2i", 0.0712, 0.8602, 0.2977], ["S", "2i", 0.3385, 0.6282, 0.6704], ["O", "2i", 0.0383, 0.6727, 0.144], ["O", "2i", 0.1678, 0.0292, 0.2264], ["O", "2i", 0.2036, 0.7051, 0.7891], ["O", "2i", 0.2457, 0.4326, 0.5461], ["O", "2i", 0.3372, 0.7906, 0.5126], ["O", "2i", 0.4228, 0.3817, 0.1864]], "relaxed_in": "r²SCAN+U (U = 2.5 eV on Fe)", "starting_structure": "a calculated one from the Alexandria database"}, "values": {"filled_shells": {"Fe 3d": {"electrons_per_atom": 6.1, "centre_eV": -3.23, "lower_mark_eV": -6.1, "upper_mark_eV": -0.3}, "S 3p": {"electrons_per_atom": 1.6, "centre_eV": -6.98, "lower_mark_eV": -9.1, "upper_mark_eV": -2.6}, "O 2p": {"electrons_per_atom": 4.8, "centre_eV": -4.67, "lower_mark_eV": -8.5, "upper_mark_eV": -2.0}}, "shares_within_0.3_eV_of_the_valence_band_top_percent": {"Fe 3d": 92, "O 2p": 6, "S 3p": 1, "the rest": 1}, "shares_within_0.3_eV_of_the_conduction_band_bottom_percent": {"S 3p": 43, "O 2p": 26, "Fe 3d": 21, "the rest": 10}, "shares_of_the_highest_filled_state_percent": {"Fe 3d": 94, "O 2p": 5, "the rest": 1}, "shares_of_the_lowest_empty_state_percent": {"S 3p": 39, "Fe 3d": 29, "O 2p": 22, "the rest": 9}}, "ground_state": {"method": "r²SCAN+U", "program": "our DFT code", "energy_above_hull_meV_per_atom": 71, "magnetic_order": "antiferromagnetic"}, "notes_on_the_results": {"notes": ["The remaining notes are on the crystal's structure and ground state.", "The electrons with a U may settle in several states, and this is the lowest that a search found in this cell."]}, "run_times": {"this_property": ["Our DFT code, r²SCAN+U single point with density of states (36 atoms, 36 k-points, 441-point k-mesh for the density of states, spin-polarised): 2.4 min on 16 vCPUs (AMD EPYC)."]}}